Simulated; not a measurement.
{"formula": "PdAu2Zn4", "space_group": "Cmmm", "property": "relaxed structure and formation energy", "method": {"name": "r²SCAN", "program": "dft", "known_error": "On alloys and other crystals with few anions or none in our tests, it missed measured formation enthalpies by 0.05 eV per atom and volumes by 1.5% on average. Its competing phases and elements may have used any of our builds. Put on one zero, their energies agreed within 0.13 meV per atom in nine of ten, but about one magnetic run in fifty ended in another state."}, "notes": ["A learned potential took the relaxation's first steps, and DFT finished it. No distortion of lower symmetry was looked for, except any that an order of spins or orbitals brings, so the crystal may be unstable against one.", "The values with spin–orbit coupling rest on a further run, with no atom moved. All the others leave it out.", "The hull is built from a list of measured and predicted phases of these elements, in the same method. Most of those were relaxed by a learned potential and then loosely by DFT, which in a few left the potential's cell as it was.", "In our tests the cohesive energies of 22 transition metals missed by 0.4 eV per atom on average, and a compound carries its elements' errors in proportion.", "The states at the Fermi level are averaged over about 0.1 eV.", "A label such as Zn1 counts that element's sites, in the structure's order.", "The formation energy is relative to fcc Pd (ferromagnetic in r²SCAN, unlike the real metal; the moments lower that metal by about 10 meV per Pd atom), fcc Au and hcp Zn.", "Our list of phases has no other structure of this formula, so none was compared."], "structure": {"cell": {"a": 6.412, "b": 8.43, "c": 4.206}, "sites": [["Pd", "2a", 0, 0, 0], ["Au", "4j", 0, 0.237, 0.5], ["Zn", "4e", 0.25, 0.25, 0], ["Zn", "4h", 0.2804, 0, 0.5]], "relaxed_in": "r²SCAN", "before_relaxation": {"source": "a calculated one from the Alexandria database", "space_group": "Cmmm", "cell": {"a": 6.579, "b": 8.533, "c": 4.212}, "sites": [["Pd", "2a", 0, 0, 0], ["Au", "4j", 0, 0.2361, 0.5], ["Zn", "4e", 0.25, 0.25, 0], ["Zn", "4h", 0.2825, 0, 0.5]]}}, "values": {"formation_energy_eV_per_atom": -0.279, "energy_above_hull_meV_per_atom": 46, "cohesive_energy_eV_per_atom": 2.68, "band_gap_eV": 0.0, "states_at_fermi_level_per_eV_per_atom": 0.31, "unenhanced_sommerfeld_coefficient_mJ_per_K2_per_mol_of_atoms": 0.73, "density_g_per_cm3": 11.13, "volume_Å3_per_atom": 16.24, "magnetic_order": "none", "formation_energy_with_spin_orbit_eV_per_atom": -0.288, "band_gap_with_spin_orbit_eV": 0.0, "states_at_fermi_level_with_spin_orbit_per_eV_per_atom": 0.31, "dimensions_of_bonding": 3, "is_polar": false, "nearest_neighbours_Å": {"Au–Zn": 2.63, "Pd–Zn": 2.65}, "neighbours": {"Pd": "8 Zn (4 at 2.65 and 4 at 2.77 Å) and 4 Au at 2.90 Å [cuboctahedron]", "Au": "8 Zn (2 at 2.63, 4 at 2.65 and 2 at 2.69 Å) and 2 Pd at 2.90 Å", "Zn1": "4 Au at 2.65 Å, 2 Pd at 2.65 Å and 6 Zn (4 at 2.98 and 2 at 3.21 Å)", "Zn2": "4 Au (2 at 2.63 and 2 at 2.69 Å), 2 Pd at 2.77 Å and 5 Zn (1 at 2.82 and 4 at 2.98 Å)"}, "shortest_distances_of_other_pairs_Å": {"Au–Au": 3.21}, "lowest_mixture_of_other_formulas": [{"formula": "AuZn", "space_group": "P2_13", "share_of_atoms": 0.571, "formation_energy_eV_per_atom": -0.232, "structure_is_by_analogy": true}, {"formula": "PdZn3", "space_group": "I4/mmm", "share_of_atoms": 0.286, "formation_energy_eV_per_atom": -0.376, "structure_is_from": "the Materials Project"}, {"formula": "PdZn", "space_group": "P4/mmm", "share_of_atoms": 0.143, "formation_energy_eV_per_atom": -0.596, "structure_is_from": "the Materials Project"}], "energy_above_that_mixture_meV_per_atom": 46}, "notes_on_the_results": {"notes": ["The AuZn in the mixture lies 10 meV per atom below a measured form, which is in space group Pm-3m (COD 1510322).", "No lower state came from starting with parallel spins."]}, "run_times": {"relaxation_and_ground_state": ["The learned potential PET-MAD, first guess at the structure, which DFT may not use (7 atoms): 13 s on 4 vCPUs (AMD EPYC).", "r²SCAN single point, 5 runs (7 atoms): from 8 s (288 k-points, light settings) to 18 s (720 k-points) on 4 vCPUs (AMD EPYC), summing to 66 s.", "r²SCAN relaxation, 2 runs (7 atoms): 9 s (360 k-points, 6 steps) and 13 s (720 k-points, 5 steps) on 16 vCPUs (AMD EPYC).", "r²SCAN single point with band energies (7 atoms, 360 k-points, bands at 321 k-points): 9 s on 16 vCPUs (AMD EPYC).", "r²SCAN single point with density of states (7 atoms, 216 k-points, 1,728-point k-mesh for the density of states): 19 s on 4 vCPUs (AMD EPYC).", "r²SCAN+SOC single point with density of states (7 atoms, 216 k-points, 1,728-point k-mesh for the density of states): 30 s on 16 vCPUs (AMD EPYC).", "Together these used 23 vCPU-minutes."]}}